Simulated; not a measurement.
{"film": "CoSi", "face": "CoSi(100)", "precursor": "Co(CO)3(NO)", "co_reactants": ["SiH4", "H2"], "about": "A calculated cycle of thermal atomic layer deposition (ALD), in growth on one face of the film itself, so it says nothing of nucleation on another material. Its values are calculated, and use a measurement only where they say so. The precursor and the process may never have been tried, and volatility wasn't calculated. * marks an adsorbed species, (g) a gas and (s) a solid. Formulas show which atoms are joined, and no multiple bonds.", "caveat": "In rev-vdW-DF2's tests of this slab with Cl, CO and an adatom, a finer k-mesh than the energies' moved an energy of adsorption by up to 0.008 eV (0.5%), a wider cell (where the site was the same) by 0.005 eV (0.3%), and more held layers by 0.01 eV (0.7%), where the percentages are of those energies' mean size. The clean slab has no moment in rev-vdW-DF2, but r²SCAN+rVV10 has a magnetic state that is 20 meV an atom lower, which isn't used.", "series": ["Thermal ALD on CoSi(100) with SiH4 and then H2, in which the metal's precursor changes", "Thermal ALD on CoSi(100) from Co(CO)3(NO), in which the co-reactant changes", "Thermal ALD from Co(CO)3(NO) and SiH4 and then H2, in which the film or its face changes"], "conditions": "Co(CO)3(NO) at 10 Pa for 2 s, then SiH4 at 100 Pa for 10 s, then H2 at 100 Pa for 10 s, each followed by 5 s in vacuum.", "method": {"slab": "The slab was cut from the crystal at rev-vdW-DF2's lattice (a = 4.419 Å), and is 7.5 Å thick, with its lowest 50% of atoms held and Co and Si outermost. In rev-vdW-DF2 it had the lowest surface energy, by only 1 to 3%, of 29 endings of 6 low-index faces that aren't polar, each in its smallest cell, at chemical potentials midway between those of the film's equilibria with its two neighbouring solids.", "dft": "Plane-wave PAW DFT in our DFT code. Each adsorbed fragment and each step was calculated alone on a slab about 11 to 14 Å wide. Learned potentials proposed poses and paths, and rev-vdW-DF2 gave the structures and the adsorbates' harmonic vibrations. r²SCAN+rVV10, optB88-vdW and RPBE are single points on those. optB88-vdW is close kin to rev-vdW-DF2, so their agreement shows little. RPBE has no dispersion, and can leave a molecule unbound on those structures, which acts as a false barrier to its landing, so its kinetics means little for bulky precursors. r²SCAN+rVV10 would make this slab a magnet, so for states with a moment it ran without spin, and rev-vdW-DF2's change with spin was added. ", "network": "The steps were listed by rule: the loss of each ligand, the scissions of small fragments, chosen transfers of H and of ligands, and the ways to volatile products. A step outside that list may be faster. A metal complex or silane that any of our cycles doses is taken only in the pose in which it lands, even where a step makes it on the face. Some have a form that is lower by 0.2 to about 2 eV, so such a step can be far too slow. No step here joins C* to C2*, which can matter. ", "rates": "Harmonic transition-state theory, on the adsorbates' own modes less a saddle's lowest, with those under 50 cm⁻¹ raised to that, and ideal gases with their full entropy. There's no tunnelling, and equivalent paths count once. Diffusion and a molecule's landing in its adsorbed state are assumed to have no barrier. An atom joins or leaves a solid, with no barrier, as a bare adatom. On a flat face a lone one usually lies well above the solid, so the last ligand may leave more easily at a real step or island. A metal atom can also do so with one of the face's O, as at a kink, and in a further run with one halogen. Either can give etching, which may or may not be real. Where DFT's layers of a compound film's own elements, or of Al or Zn, gather into islands, atoms also pass straight between those and the solids, which can speed etching as well as growth, though a step's values are a lone adatom's. Other atoms first have to leave theirs.", "simulation": "Our own mean-field rate equations, with 15 sites a nm² and nothing fitted to measurements, ran from the clean face for up to 100 cycles. Residues can go on building up for thousands, so even a growth that isn't marked as still changing may later fall, or stop. By-products never return, one with a metal, Si or B but no C or H leaves no faster than its vapour pressure in that functional allows (where it isn't also a reactant, and the calculated solids and 100 Pa of O2 can make it up; RPBE's is often many powers of ten above the others', and can give false etching), and the face keeps its structure. In a cycle, residues stay on top and block the face, and a solid that their chemical potentials favour is only noted. The precursor was also run by itself, on the steps that all its cycles on this face share, and once more with its metal's carbides, nitrides, oxides and phosphides free to grow and one atomic layer of the film within reach. Any carbon of its own can also become graphite, with no barrier, in a third such run, and in no other. In those three its own O, and its N except on a nitride, are crowded as its other fragments are. No other solid has a surface of its own, so the model can miss the growth of an oxide that ends a real window. The cycles ended sooner only where they repeated exactly, or were very slow to integrate. Any others are marked as still changing if their deposit varied by over 5% plus 0.005 atoms a nm² in the last 30, unless they swing. A swing's mean can depend on the time steps. The metal and each calculated compound of the film's two elements can grow, with no barrier to nucleation or to mixing, though a bare metal atom reaches a compound only through its pure solid, and one atomic layer of the earlier film can react in each cycle, or in the whole of a reactant's run by itself. Many windows rest on that depth. Si or B that nothing takes up stays adsorbed, so its dose limits itself by assumption. Bare foreign adatoms that are under 1e-20 a site name no solid, unless the face also holds islands of them, or bare carbon chains.", "crowding": "A fragment's binding weakens as in DFT's layers of it, or of one with the same two or more atoms other than H, and steeply beyond the densest, which a small cell can make too sharp for a large ligand. Any other, and NH3, is raised by the layer's spreading pressure times its van der Waals footprint, and if it's volatile by at most its binding. Any attraction in DFT's layers is left out, unless single atoms gather into islands. A gas with a calculated vapour pressure counts as volatile above 1e-4 Pa, a sharp switch that can itself start or stop the growth. Only this cycle's own layers lend their curves, so another cycle on this face may crowd the same fragment differently. A molecule that may lie on top of the layer takes almost no room, so one that evaporates slowly can pile up past a layer. A metal complex's saddle is raised as its reactants are, and any other by the mean of its two sides. There are no hydrogen bonds between unlike species, so NH3 and H2O are hindered too much. In 5678 of our rev-vdW-DF2 calculations of a fragment or a saddle in a layer of another, made after this rule was chosen, the mean rise was 0.52 eV, and 0.80 eV by this rule, whose mean error was 0.50 eV (77% of the rises' mean size). 40% of those layers were of O, CO, Cl or F, and 75% on pure metals. A full layer can jam, since a step's products need their whole size in it, which can give a false lack of growth. Growth can be very sensitive to those sizes: making one residue 7% smaller cut one cycle's a hundredfold, and giving fragments that differ only in H their own sizes, in place of one, moved some onsets by over 200 K, in several functionals alike. The model also assumes that H crowds only H, that bare metal atoms crowd only each other, that a co-reactant's own O, N, halogen, Si, B, Al or Zn species crowd only each other (but for O beside a halide or oxide precursor), and that all the rest crowd each other. In DFT's layers those groups do crowd each other. The assumption stands in for a real layer's defects and for reactions on top of it, so the groups' amounts can add up to more than a real face holds. One further run has a single group."}, "checks_against_measurements": ["This model missed our pass mark against published processes (70% of each outcome right, and temperatures within 50 K, better than guessing their median and 75% in order). So did an earlier version, whose cases guided its changes. It ran at its own doses, on flat faces, and is fitted to no case, but wasn't built blind to any. Growth counted, self-limited or not, at any temperature that the paper tried, unless one foreign solid stayed favoured. The figures are rev-vdW-DF2's. Its new cases are too few for a pass. Of 6 processes that grew the metal, it grew it in 3, but all of those are just old cases with one more dose. In 6 that grew an oxide or a nitride, it grew no metal, but nothing else either. For 7 precursors, its temperatures of decomposition were a mean 219 K from the published ones (42% of the absolute temperature; +162 K with its sign), or 120 K (23%; +40 K) if their carbon can become graphite, against 85 K for guessing their median. Many of the published ones are only upper bounds, and one is disputed. On the old cases, which are no test of the changes, it grew the metal in 19 of the 24 that did (RPBE in 4, and rev-vdW-DF2 in 2 if every adsorbate crowds every other), and wrongly in 3 of the 11 that didn't. It was off by 78 K (16%; +58 K) in 18 lowest reported temperatures of growth, against 47 K for guessing, and by 267 K (50%; +255 K) in 8 of decomposition, or 126 K (24%; +37 K) with graphite, against 86 K. Temperatures outside 50 to 650 °C count as those ends, and without graphite 9 of the 15 precursors didn't decompose below 650 °C. Most of the processes that grew the metal burn the ligands of Ru, Rh or Ir, and none confirms the model's growth from a chloride, or of a silicide or an aluminide.", "Against the tabulated enthalpies of 26 whole reactions of 12 precursors (halides, carbonyls and RuO₄), for each molecule of precursor, the mean absolute error was 1.57 eV (47% of the mean size) in rev-vdW-DF2, 1.59 (47%) in r²SCAN+rVV10, 1.94 (57%) in optB88-vdW and 1.76 (52%) in RPBE. Every one was too far uphill in every method, so the methods' spread doesn't show this error. VASP repeated three of them in all but RPBE, and was a further 0.05 to 0.36 eV uphill (2% to 13% of the error). In rev-vdW-DF2, 93 differences between them of over 0.3 eV (5.1 on average) were 15% off, and 95% had the right sign. So rev-vdW-DF2 missed our pass mark (0.5 eV and 15%). For 3 that burn two precursors' ligands, the mean absolute error was 5.53 eV (8.9% of the mean size) in rev-vdW-DF2, 4.46 (7.1%) in r²SCAN+rVV10, 5.67 (9.1%) in optB88-vdW and 4.88 (7.8%) in RPBE. So rev-vdW-DF2 missed our pass mark (the same).", "Against 15 barriers of small molecules on Ru, Rh, Ir and NiAl, derived from measurements (three are those of functionals that match molecular beams, one of them RPBE), the mean absolute error was 0.41 eV (46% of the mean size) in rev-vdW-DF2, 0.50 (55%) in r²SCAN+rVV10, 0.35 (39%) in optB88-vdW and 0.16 (18%) in RPBE. On average rev-vdW-DF2 put the 7 from the gas 0.56 eV (77%) too low, the 5 splittings on the surface 0.29 eV (31%) too low and the 3 recombinations 0.28 eV (22%) too high. In rev-vdW-DF2, 29 differences between them of over 0.2 eV (0.87 on average) were 58% off, and 86% had the right sign. So rev-vdW-DF2 missed our pass mark (0.2 eV and 25%, with differences under 50% off and 85% right in sign). RPBE met it. Trends between faces are barely tested. No measured case had a halogen, a precursor or a large ligand, or was on Mo or a silicide.", "Against 9 binding energies of H, O and small molecules on Ru, Rh and Ir, derived from measurements, the mean absolute error was 0.33 eV (29% of the mean size) in rev-vdW-DF2, 0.49 (43%) in r²SCAN+rVV10, 0.33 (29%) in optB88-vdW and 0.29 (25%) in RPBE. In rev-vdW-DF2, all of them were too strong. RPBE's error is mostly that of NH₃ and two alkanes, which it binds too weakly or not at all. In rev-vdW-DF2, 7 differences between them of over 0.2 eV (0.61 on average) were 25% off, and 100% had the right sign. So rev-vdW-DF2 missed our pass mark (0.2 eV and 25%, with differences under 50% off and 85% right in sign). Trends between faces are barely tested. No measured case had a halogen, a precursor or a large ligand, or was on Mo or a compound."], "this_network": {"fragments": 52, "steps": {"with a saddle": 70, "with no saddle on their lowest proposed path": 4, "with an estimated top": 2}, "layers": 20}, "how_steps_are_given": "All are for the bare face, and count from reactants that lie apart, so crowding changes them. A rate is the constant times each reactant's coverage, and a landing's is for one site at its dose's pressure. The bonds and the prefactor are rev-vdW-DF2's, and the prefactor goes with the electronic barrier at 300 °C. The lists of fastest steps rank only scissions, chosen transfers and desorption, and not additions or most other reverse steps, which may be faster.", "cycle": {"simulation": "rev-vdW-DF2's at 200 °C", "outcome": "growth, off the film's composition; a dose converts or removes nearly all of the main solid within reach, so the amounts may depend on that assumed depth; the deposit rises steeply with a longer dose of Co(CO)3(NO), to several layers", "its last cycle's balance for each Co atom, to two figures, without traces but with side reactions, which an endless supply of gas can make huge": "Co(CO)3(NO)(g) + 2 SiH4(g) → CoSi2(s) + 3 CO(g) + 3.4 H2(g) + 0.76 NO(g) + 0.24 NH3(g) + 0.21 H2O(g)", "route": "One closed route along that cycle's net flows, for one unit of CoSi2. Others run beside it, so its net reaction needn't be the balance. On balance this route takes up no H2.", "net": {"reaction": "Co(CO)3(NO)(g) + 2 SiH4(g) → CoSi2(s) + 3 CO(g) + 4 H2(g) + NO(g)", "electronic energy, and free energy at 200, 300 and 400 °C with each gas at 1 bar, in eV": {"rev-vdW-DF2": [2.07, -1.14, -1.75, -2.35], "r²SCAN+rVV10": [1.99, -1.22, -1.82, -2.43], "optB88-vdW": [2.29, -0.93, -1.53, -2.13], "RPBE": [2.27, -0.95, -1.55, -2.15]}, "agreement": "The functionals agree on the sign at 300 °C, where they differ by up to 0.29 eV, or 17% of its mean size.", "by_other_methods": {"about": "Enthalpy at 298 K, partly from measurement. The gases and the solid's free atoms are in each method, in Gaussians, with rev-vdW-DF2's vibrations. It has no spin–orbit coupling, whose lowering of a heavy atom would put deposition further downhill. No rate or simulation uses it. Against the tabulated enthalpies of 12 reductions of gaseous halides and oxides by H₂, the mean absolute error was 0.46 eV (20% of the mean size) in ωB97M-V, 0.55 (23%) in ωB97M(2) and 0.35 (15%) in CCSD(T). So ωB97M-V missed our pass mark (0.5 eV and 15%). On the 26 reactions by which the slabs' methods were checked, the mean absolute error was 0.72 eV (21% of the mean size) in ωB97M-V, 0.85 (25%) in ωB97M(2) and 0.32 (9.4%) in CCSD(T). On the 3 that burn ligands, the mean absolute error was 1.68 eV (2.7% of the mean size) in ωB97M-V, 1.68 (2.7%) in ωB97M(2) and 0.32 (2.1%) in CCSD(T) (on the 1 that gave a value). No scored case had Rh or Ir. The double hybrid ωB97M(2) can break down on Ni and Co complexes: it gives 4.0 eV for Ni(CO)4 → Ni + 4 CO, over twice CCSD(T)'s 1.9. No scored case had Co.", "enthalpy_at_25_°C_eV": {"ωB97M-V": -1.21, "ωB97M(2)": 2.5}}}, "doses": [{"dose": "Co(CO)3(NO)", "sum": "CoSi2(s) + Co(CO)3(NO)(g) → 2 CoSi(s) + 3 CO(g) + NO(g)", "steps": [{"step": "Co(CO)3(NO)(g) → Co(CO)3(NO)*", "rev-vdW-DF2": [-1.92, 0.0, 3.8, 3.7, 3.7], "r²SCAN+rVV10": [-2.33, 0.0, 3.8, 3.7, 3.7], "optB88-vdW": [-1.93, 0.0, 3.8, 3.7, 3.7], "RPBE": [-0.34, 0.0, 0.9, 0.4, 0.2]}, {"step": "Co(CO)3(NO)* → Co(CO)2(NO)* + CO*", "note": "Its top isn't a converged saddle, but is held where a learned potential's was.", "rev-vdW-DF2": [-2.05, 0.0, 13.0, 13.1, 13.1], "r²SCAN+rVV10": [-2.02, 0.0, 13.0, 13.1, 13.1], "optB88-vdW": [-1.99, 0.0, 13.0, 13.1, 13.1], "RPBE": [-2.31, 0.0, 13.0, 13.1, 13.1], "log10_prefactor": 13.1}, {"step": "Co(CO)2(NO)* → Co(CO)(NO)* + CO*", "rev-vdW-DF2": [-0.51, 0.1, 11.8, 12.0, 12.1], "r²SCAN+rVV10": [-0.61, 0.08, 12.0, 12.1, 12.3], "optB88-vdW": [-0.52, 0.1, 11.8, 12.0, 12.1], "RPBE": [-0.57, 0.07, 12.1, 12.2, 12.3], "bonds_at_the_saddle": "Co–C 2.35 Å", "log10_prefactor": 12.9}, {"step": "Co(CO)(NO)* → Co(NO)* + CO*", "rev-vdW-DF2": [0.1, 0.39, 9.2, 10.0, 10.5], "r²SCAN+rVV10": [0.08, 0.45, 8.6, 9.4, 10.0], "optB88-vdW": [0.12, 0.4, 9.2, 9.9, 10.4], "RPBE": [0.1, 0.3, 10.3, 10.8, 11.2], "bonds_at_the_saddle": "Co–C 3.05 Å", "log10_prefactor": 13.4}, {"step": "Co(NO)* → Co* + NO*", "rev-vdW-DF2": [0.57, 0.75, 4.9, 6.3, 7.2], "r²SCAN+rVV10": [0.69, 0.84, 3.9, 5.5, 6.6], "optB88-vdW": [0.56, 0.72, 5.2, 6.5, 7.4], "RPBE": [0.36, 0.66, 5.8, 7.0, 7.9], "bonds_at_the_saddle": "Co–O 2.57 Å", "log10_prefactor": 12.8}, {"step": "CO* → CO(g)", "times": "3", "rev-vdW-DF2": [2.08, 2.08, -5.6, -1.9, 0.6], "r²SCAN+rVV10": [2.26, 2.26, -7.5, -3.5, -0.7], "optB88-vdW": [2.04, 2.04, -5.2, -1.6, 0.9], "RPBE": [1.72, 1.72, -1.7, 1.3, 3.4], "log10_prefactor": 16.4}, {"step": "NO* → NO(g)", "rev-vdW-DF2": [2.54, 2.54, -10.1, -5.6, -2.5], "r²SCAN+rVV10": [2.53, 2.53, -10.1, -5.6, -2.4], "optB88-vdW": [2.47, 2.47, -9.5, -5.1, -2.0], "RPBE": [2.09, 2.09, -5.4, -1.7, 0.9], "log10_prefactor": 16.7}, {"step": "Co* → Co(s)", "note": "r²SCAN+rVV10's energy is left out, since the adatom's borrowed change with spin wouldn't cancel against the solid's own. That functional's simulation still uses it.", "reaction_energy_eV": {"rev-vdW-DF2": -1.12, "optB88-vdW": -1.08, "RPBE": -0.96}}, {"step": "CoSi2(s) → CoSi(s) + Si*", "times": "2", "reaction_energy_eV": {"rev-vdW-DF2": 0.09, "r²SCAN+rVV10": 0.16, "optB88-vdW": 0.17, "RPBE": 0.09}}, {"step": "1/2 Co(s) + Si* → 1/2 CoSi2(s)", "times": "2", "reaction_energy_eV": {"rev-vdW-DF2": -0.59, "r²SCAN+rVV10": -0.55, "optB88-vdW": -0.58, "RPBE": -0.57}}]}, {"dose": "SiH4", "sum": "2 CoSi(s) + 2 SiH4(g) → 2 CoSi2(s) + 4 H2(g)", "steps": [{"step": "SiH4(g) → SiH4*", "times": "2", "rev-vdW-DF2": [-1.07, 0.0, 5.2, 5.1, 5.1], "r²SCAN+rVV10": [-1.32, 0.0, 5.2, 5.1, 5.1], "optB88-vdW": [-0.95, 0.0, 5.2, 5.1, 5.1], "RPBE": [-0.51, 0.0, 5.2, 5.1, 5.1]}, {"step": "SiH4* → SiH3* + H*, with no saddle by assumption", "times": "2", "note": "Many starts of SiH4* fell apart as they relaxed on the learned potential PET-MAD, so the simulation lets it split and rejoin with no saddle, beside any path that has one. DFT didn't test that.", "reaction_energy_eV": {"rev-vdW-DF2": -0.36, "r²SCAN+rVV10": -0.41, "optB88-vdW": -0.27, "RPBE": -0.25}}, {"step": "SiH3* → SiH2* + H*", "times": "2", "rev-vdW-DF2": [0.04, 0.2, 11.6, 11.9, 12.1], "r²SCAN+rVV10": [-0.02, 0.16, 12.1, 12.3, 12.5], "optB88-vdW": [0.09, 0.25, 11.1, 11.5, 11.8], "RPBE": [0.06, 0.18, 11.8, 12.1, 12.3], "bonds_at_the_saddle": "Si–H 2.28 Å", "log10_prefactor": 13.7}, {"step": "SiH2* → SiH* + H*", "times": "2", "rev-vdW-DF2": [0.24, 0.24, 11.4, 11.8, 12.0], "r²SCAN+rVV10": [0.4, 0.4, 9.8, 10.5, 11.0], "optB88-vdW": [0.25, 0.25, 11.4, 11.8, 12.0], "RPBE": [0.24, 0.24, 11.3, 11.7, 11.9], "bonds_at_the_saddle": "Si–H 2.51 Å", "log10_prefactor": 13.9}, {"step": "SiH* → Si* + H*", "times": "2", "rev-vdW-DF2": [-0.04, 0.01, 12.9, 12.9, 13.0], "r²SCAN+rVV10": [-0.05, 0.0, 13.0, 13.1, 13.1], "optB88-vdW": [-0.04, 0.03, 12.7, 12.8, 12.8], "RPBE": [-0.05, 0.02, 12.9, 12.9, 13.0], "bonds_at_the_saddle": "Si–H 2.17 Å", "log10_prefactor": 13.1}, {"step": "CoSi(s) + Si* → CoSi2(s)", "times": "2", "reaction_energy_eV": {"rev-vdW-DF2": -0.09, "r²SCAN+rVV10": -0.16, "optB88-vdW": -0.17, "RPBE": -0.09}}, {"step": "2 H* → H2*", "times": "4", "rev-vdW-DF2": [-0.21, 0.22, 11.6, 12.0, 12.3], "r²SCAN+rVV10": [-0.26, 0.16, 12.2, 12.5, 12.7], "optB88-vdW": [-0.2, 0.26, 11.1, 11.6, 11.9], "RPBE": [-0.21, 0.26, 11.1, 11.6, 11.9], "bonds_at_the_saddle": "H–H 1.97 Å", "log10_prefactor": 13.9}, {"step": "H2* → H2(g)", "times": "4", "rev-vdW-DF2": [0.66, 0.66, 8.5, 9.6, 10.3], "r²SCAN+rVV10": [0.83, 0.83, 6.6, 8.0, 9.0], "optB88-vdW": [0.59, 0.59, 9.2, 10.2, 10.8], "RPBE": [0.44, 0.44, 10.8, 11.5, 11.9], "log10_prefactor": 15.3}]}]}, "competing_reactions": {"fastest_steps_of_each_reactant_and_ligand": {"Co(CO)3(NO)*": [{"step": "Co(CO)3(NO)* → Co(CO)3* + NO*", "note": "Its top isn't a converged saddle, but is held where a learned potential's was.", "rev-vdW-DF2": [-1.47, 0.0, 13.0, 13.1, 13.1], "r²SCAN+rVV10": [-1.44, 0.0, 13.0, 13.1, 13.1], "optB88-vdW": [-1.39, 0.0, 13.0, 13.1, 13.1], "RPBE": [-1.76, 0.0, 13.0, 13.1, 13.1], "log10_prefactor": 13.1}, {"step": "Co(CO)3(NO)* → Co(CO)2(NO)* + CO*", "values": "as above"}, {"step": "Co(CO)3(NO)* → Co(CO)3(NO)(g)", "rev-vdW-DF2": [1.92, 1.92, -1.0, 2.5, 4.9], "r²SCAN+rVV10": [2.33, 2.33, -5.4, -1.1, 1.8], "optB88-vdW": [1.93, 1.93, -1.1, 2.3, 4.8], "RPBE": [0.34, 0.34, 13.0, 13.1, 13.1], "log10_prefactor": 19.3}], "SiH4*": [{"step": "SiH4* → SiH3* + H*", "rev-vdW-DF2": [-0.36, 0.09, 12.0, 12.1, 12.2], "r²SCAN+rVV10": [-0.41, 0.17, 11.1, 11.4, 11.6], "optB88-vdW": [-0.27, 0.07, 12.2, 12.3, 12.4], "RPBE": [-0.25, 0.11, 11.7, 11.9, 12.0], "bonds_at_the_saddle": "Si–H 1.93 Å", "log10_prefactor": 12.9}, {"step": "SiH4* → SiH4(g)", "rev-vdW-DF2": [1.07, 1.07, 4.8, 6.7, 8.0], "r²SCAN+rVV10": [1.32, 1.32, 2.1, 4.5, 6.1], "optB88-vdW": [0.95, 0.95, 6.0, 7.7, 8.9], "RPBE": [0.51, 0.51, 10.7, 11.6, 12.1], "log10_prefactor": 16.1}], "H2*": [{"step": "H2* → 2 H*", "rev-vdW-DF2": [0.21, 0.43, 9.6, 10.2, 10.7], "r²SCAN+rVV10": [0.26, 0.42, 9.6, 10.3, 10.7], "optB88-vdW": [0.2, 0.46, 9.2, 9.9, 10.4], "RPBE": [0.21, 0.47, 9.1, 9.8, 10.4], "bonds_at_the_saddle": "H–H 1.97 Å", "log10_prefactor": 14.0}, {"step": "H2* → H2(g)", "values": "as above"}], "CO*": [{"step": "CO* → CO(g)", "values": "as above"}, {"step": "CO* → C* + O*", "rev-vdW-DF2": [1.45, 2.74, -16.5, -11.6, -8.1], "r²SCAN+rVV10": [1.52, 2.84, -17.6, -12.5, -8.9], "optB88-vdW": [1.36, 2.79, -17.1, -12.0, -8.5], "RPBE": [2.04, 3.03, -19.7, -14.2, -10.3], "bonds_at_the_saddle": "C–O 1.86 Å", "log10_prefactor": 12.5}], "NO*": [{"step": "NO* → N* + O*", "rev-vdW-DF2": [-1.33, 0.94, 2.4, 4.0, 5.2], "r²SCAN+rVV10": [-1.61, 0.88, 3.0, 4.5, 5.6], "optB88-vdW": [-1.51, 0.87, 3.1, 4.6, 5.7], "RPBE": [-0.88, 1.24, -0.8, 1.4, 2.9], "bonds_at_the_saddle": "N–O 1.62 Å", "log10_prefactor": 12.3}, {"step": "NO* → NO(g)", "values": "as above"}]}, "the_precursor_alone": {"about": "One dose and purge of the precursor on the clean face at 400 °C, in rev-vdW-DF2's simulation.", "gases_given_off_less_taken_up_per_nm2": {"CO(g)": 100, "Co(CO)3(NO)(g)": -34, "NO(g)": 20, "N2(g)": 6.7, "CO2(g)": 1.1}, "left_on_each_nm2": {"O*": 12, "Co*": 0.12}, "one_of_its_routes": "Co(CO)3(NO)(g) → Co(s) + 3 CO(g) + NO(g)", "steps": [{"step": "Co(CO)3(NO)(g) → Co(CO)3(NO)*", "values": "as above"}, {"step": "Co(CO)3(NO)* → Co(CO)2(NO)* + CO*", "values": "as above"}, {"step": "Co(CO)2(NO)* → Co(CO)(NO)* + CO*", "values": "as above"}, {"step": "Co(CO)(NO)* → Co(NO)* + CO*", "values": "as above"}, {"step": "Co(NO)* → Co* + NO*", "values": "as above"}, {"step": "CO* → CO(g)", "times": "3", "values": "as above"}, {"step": "NO* → NO(g)", "values": "as above"}, {"step": "Co* → Co(s)", "values": "as above"}]}, "by_thermodynamics": {"about": "Each reactant's most favourable overall reaction by itself or with the film, whatever its rate, among the calculated solids and this network's gases, by rev-vdW-DF2's free energy at 300 °C.", "Co(CO)3(NO)": {"reaction": "13/2 CoSi(s) + Co(CO)3(NO)(g) → 15/4 Co2Si(s) + 1/4 Si3N4(s) + 2 SiO2(s) + 3 C(s)", "electronic energy, and free energy at 200, 300 and 400 °C with each gas at 1 bar, in eV": {"rev-vdW-DF2": [-11.88, -10.16, -9.83, -9.49], "r²SCAN+rVV10": [-13.62, -11.89, -11.56, -11.22], "optB88-vdW": [-12.88, -11.16, -10.83, -10.49], "RPBE": [-9.12, -7.4, -7.07, -6.73]}, "agreement": "The functionals agree on the sign at 300 °C, where they differ by up to 4.49 eV, or 46% of its mean size."}, "SiH4": {"reaction": "CoSi(s) + SiH4(g) → CoSi2(s) + 2 H2(g)", "electronic energy, and free energy at 200, 300 and 400 °C with each gas at 1 bar, in eV": {"rev-vdW-DF2": [-0.4, -0.92, -1.02, -1.12], "r²SCAN+rVV10": [-0.43, -0.95, -1.04, -1.14], "optB88-vdW": [-0.32, -0.84, -0.93, -1.04], "RPBE": [-0.15, -0.67, -0.77, -0.87]}, "agreement": "The functionals agree on the sign at 300 °C, where they differ by up to 0.27 eV, or 29% of its mean size."}, "H2": "none"}, "decomposition_in_the_gas": {"method": "Single points in Gaussian bases in our DFT code, on PBE0-D3(BJ) structures, for the single steps that a search with the learned potential OrbMol-v2 found likeliest. Saddles have transition-state theory's rates, and bonds that break without one a ceiling, from rejoining at every collision. The rates are for 10 Pa of the vapour in 100 Pa of N2, and are forward ones alone, so less is lost where the products rejoin. Surfaces, chains and routes of several steps aren't counted, and can be far faster. Against 5 measured rates of silanes' and aluminium alkyls' eliminations at high pressure, the rates were off by a mean factor of 18.1 in ωB97M-V, 19.8 in PBE0-D3(BJ) and 86.0 in r²SCAN-D4. As free-energy barriers, in ωB97M-V, 8 differences between them of over 0.2 eV (0.68 on average) were 29% off, and 100% had the right sign. So ωB97M-V missed our pass mark (tenfold, with differences under 50% off and 85% right in sign). No transition metal's rate was checked, nor the slowing at low pressure. These rates aren't in the simulation.", "Co(CO)3(NO)": {"fastest_at_400_°C": "Co(CO)3(NO) → Co(CO)2(NO) + CO", "doubts": ["Some of these results are doubtful; see the notes after them."], "log10 of a ceiling on the calculated channels' forward rate per second at 200, 300 and 400 °C": {"ωB97M-V": [3.1, 4.5, 5.4], "PBE0-D3(BJ)": [1.3, 3.2, 4.4], "r²SCAN-D4": [-2.5, 0.6, 2.5], "ωB97M(2)": [-10.8, -5.6, -2.1]}, "notes_on_the_results": {"doubts": ["The energy of Co(CO)3(NO) → Co(CO)2(NO) + CO by ωB97M(2) lies 78 kJ/mol outside the other functionals' 125 to 198 (all electronic). Either side may be wrong.", "CCSD(T)'s energy of Co(CO)3(NO) → Co(CO)2(NO) + CO isn't given, as its restricted orbitals can't hold opposed spins."]}}, "SiH4": {"fastest_at_400_°C": "SiH4 → SiH2 + H2", "doubts": ["This molecule is one of the check's. At 837 °C and high pressure, ωB97M-V's rate for single molecules is 7.4 times too slow."], "log10 of the calculated channels' forward rate per second at 200, 300 and 400 °C": {"ωB97M-V": [-13.9, -9.4, -6.3], "PBE0-D3(BJ)": [-14.8, -10.2, -6.9], "r²SCAN-D4": [-15.2, -10.5, -7.2], "ωB97M(2)": [-14.9, -10.2, -7.0], "CCSD(T)": [-14.4, -9.8, -6.7]}}, "H2": {"fastest_at_400_°C": "H2 → 2 H", "log10 of a ceiling on the calculated channels' forward rate per second at 200, 300 and 400 °C": {"ωB97M-V": [-39.8, -31.6, -25.8], "PBE0-D3(BJ)": [-38.0, -30.1, -24.5], "r²SCAN-D4": [-39.4, -31.3, -25.6], "ωB97M(2)": [-39.8, -31.6, -25.8], "CCSD(T)": [-40.2, -31.9, -26.1]}}}}, "simulated_growth": {"about": "Simulated every 25 °C. Growth is the metal's atoms a nm² in the last cycle, and counts from 0.15. That deposit may then still be changing, by tenfold or more. What one reactant deposits otherwise is named at about that share, and etching is a net loss of the metal. Such rates assume an endless supply of gas. Self-limited growth needn't be saturated, since the cycle may clear the residues that stop a reactant by itself. A window is where growth is self-limited, the metal's share of the deposit is within 9 at.% of the film's, the precursor doesn't go on depositing with its residues, and no foreign solid is named. One is named only if it's favoured at the end of every dose (in unlimited growth, of the precursor's), among the elements and the incomplete set of compounds, nearly all binary, that were calculated. The face also has to hold over one atom a nm² of each of its foreign elements, even if only in whole ligands, so a solid may be favoured within a window too. Of several, the one that gains most for each of its atoms is named, though another may be more stable. Where the cycles swing, and no solid passes that test in all of them, one that passes it in over half of them is named. Here the precursor by itself gets up to 2,900 s, which end in up to 600 doses of 2 s. Wherever growth passed those tests as self-limited, up to five cycles were also run with the precursor's dose 100 times as long, and likewise with that of any co-reactant with Al or Zn. The precursor's part of a deposit is its metal, and that co-reactant's is all the rest. Unless that part was then under 4.5 atoms a nm², or under 7.5 times the usual growth, whole runs followed with the dose 10 and 100 times as long, and one that swings gives its mean. A rise from one length to the next is steep if each usual dose's length adds over 0.15 atoms a nm², and over a quarter of the usual growth. Growth doesn't count as self-limited where that part passes 45 atoms a nm² (80 for the precursor on a metal, with a co-reactant of Si or B, or with one of Al or Zn where the precursor alone deposits under 0.15) with or after a steep rise, even if it then levels off. Where the hundredfold dose gave under 45, but over 13.5 and over 22.5 times the usual growth, a dose 1,000 times as long was run too, which counts only if its own rise is steep. All those runs start from the clean face, which a longer dose can poison sooner, so a rise can be missed. The amounts are given up to 400 °C, and not for the further runs. All four functionals put every checked deposition from a halide, a carbonyl or RuO4 too far uphill, by about half of its enthalpy's mean size, so a lack of growth, or etching, may be false even where they agree.", "doubt": "Any metal from the precursor by itself grows at this compound face's rates, though it would soon cover the face, so such growth may be false. The precursor's carbon has no sink in the model's main runs, so any that stays shuts the face, and limits the growth by assumption. A lack of deposition by the precursor alone, or a window's upper end, is therefore no sign that it's stable. Only bare C atoms and chains become graphite, so any other fragments can jam the face, and delay that by over 100 K. Growth counts as self-limited at 350 to 425 °C in optB88-vdW, but may not be saturated, since at up to 100 K less the deposit rises steeply with a longer dose. At 150 °C in r²SCAN+rVV10 the cycles don't settle, but swing, and their mean is given. Such swings need the model's uniform layer, and may not be real. Near or below the simulated amounts of O*, DFT's layers rebuild the face or react, so their saturation is unsure, and a real face may go on reacting.", "rev-vdW-DF2": {"outcomes": {"50 to 100 °C": "no growth of CoSi, with solid Si3N4 favoured", "125 °C": "self-limited growth, off the film's composition, with solid Si3N4 favoured", "150 °C": "self-limited growth, off the film's composition, with solid SiO2 favoured", "175 °C": "growth, off the film's composition, with solid SiO2 favoured; the deposit rises steeply with a longer dose of Co(CO)3(NO), to several layers", "200 to 275 °C": "growth, off the film's composition; a dose converts or removes nearly all of the main solid within reach, so the amounts may depend on that assumed depth; the deposit rises steeply with a longer dose of Co(CO)3(NO), to several layers", "300 to 600 °C": "unlimited growth, off the film's composition, with solid SiO2 favoured; a dose converts or removes nearly all of the main solid within reach, so the amounts may depend on that assumed depth", "625 to 650 °C": "unlimited growth, off the film's composition, with solid SiO2 favoured; a dose converts or removes nearly all of the main solid within reach, so the amounts may depend on that assumed depth; the precursor by itself deposits more if its residues can form CoN (which is unstable to its elements at 300 °C, and so stands for an impure film)"}, "°C": [100, 150, 250, 300, 350, 400], "Co in a cycle": [0, 4.1, 20, 24, 34, 37, 33], "Si in a cycle": [0, 7.3, 40, 49, 69, 73, 67], "Co from the precursor alone, with no sink for its carbon": [0, 0, 0.0068, 0.53, 1.5, 2.2, 2.9], "the same if its residues can form solids": [0, 0.0092, 0.42, 1.2, 1.5, 2.2, 2.9], "Co from the precursor alone, if its residues can form solids, and its carbon graphite, with no barrier": [0, 0.0092, 0.41, 1.2, 1.5, 2.2, 2.9], "atoms a nm² in a cycle with longer doses of Co(CO)3(NO)": {"175 °C": {"times as long": [1, 10, 100], "Co": [7.8, 40, 290], "Si": [16, 80, 590]}, "200 °C": {"times as long": [1, 10, 100], "Co": [20, 96, 370], "Si": [40, 190, 740]}, "225 °C": {"times as long": [1, 10, 100], "Co": [28, 90, 380], "Si": [55, 180, 750]}, "250 °C": {"times as long": [1, 10, 100], "Co": [24, 100, 340], "Si": [49, 670]}, "275 °C": {"times as long": [1, 10, 100], "Co": [29, 110, 290], "Si": [58, 210, 590]}}, "C left in broken ligands by its first dose": [0, 0, 0, 0, 0, 0, 0], "at_100_°C_where_the_cycles_give_no_growth": {"left_on_each_nm2": {"Si*": 15, "Co(CO)(NO)*": 4.1}}}, "r²SCAN+rVV10": {"outcomes": {"50 to 125 °C": "no growth of CoSi, with solid Si3N4 favoured", "150 to 225 °C": "self-limited growth, off the film's composition, with solid SiO2 favoured", "250 to 575 °C": "unlimited growth, off the film's composition, with solid SiO2 favoured; a dose converts or removes nearly all of the main solid within reach, so the amounts may depend on that assumed depth; the precursor by itself deposits more if its residues can form CoN (which is unstable to its elements at 300 °C, and so stands for an impure film)", "600 to 650 °C": "unlimited growth, off the film's composition, with solid SiO2 favoured; a dose converts or removes nearly all of the main solid within reach, so the amounts may depend on that assumed depth; the precursor by itself deposits more if its residues can form CoO"}, "°C": [100, 150, 250, 300, 350, 400], "Co in a cycle": [0, 2.5, 4.3, 180], "Si in a cycle": [0, 4.8, 8.5, 370, 410], "Co from the precursor alone, with no sink for its carbon": [0, 0, 0.02, 0.022, 0.1, 12, 15], "the same if its residues can form solids": [0, 0, 0.49], "Co from the precursor alone, if its residues can form solids, and its carbon graphite, with no barrier": [0, 0, 0.49], "atoms a nm² in a cycle with longer doses of Co(CO)3(NO)": {"225 °C": {"times as long": [1, 10, 100], "Co": [7.6, 37], "Si": [15, 74]}}, "where_the_layer_swings_from_cycle_to_cycle_so_that_the_last_ones'_mean_is_given": "150 °C", "C left in broken ligands by its first dose": [0, 0, 0, 0, 0, 0, 0], "at_125_°C_where_the_cycles_give_no_growth": {"left_on_each_nm2": {"Si*": 15, "Co(CO)(NO)*": 4.1}, "most_limiting_step": "Co(CO)(NO)* → Co(NO)* + CO*, in the dose and purge of H2. Its barrier on the bare face is 0.45 eV. Made ten times faster both ways, it raises the growth a few cycles later from 0.00022 to 0.017, the most of 12 tried that pile up no residue."}}, "optB88-vdW": {"outcomes": {"50 to 100 °C": "no growth of CoSi, with solid Si3N4 favoured", "125 °C": "self-limited growth, off the film's composition, with solid Si3N4 favoured", "150 to 175 °C": "self-limited growth, off the film's composition, with solid SiO2 favoured", "200 °C": "self-limited growth, off the film's composition; a dose converts or removes nearly all of the main solid within reach, so the amounts may depend on that assumed depth", "225 to 250 °C": "self-limited growth, off the film's composition", "275 to 325 °C": "growth, off the film's composition; a dose converts or removes nearly all of the main solid within reach, so the amounts may depend on that assumed depth; the deposit rises steeply with a longer dose of Co(CO)3(NO), to several layers", "350 to 650 °C": "self-limited growth, off the film's composition; a dose converts or removes nearly all of the main solid within reach, so the amounts may depend on that assumed depth"}, "°C": [100, 150, 250, 300, 350, 400], "Co in a cycle": [0, 3.3, 18, 11, 16, 26, 29], "Si in a cycle": [0, 6.4, 37, 21, 32, 51, 58], "Co from the precursor alone, with no sink for its carbon": [0, 0.0059, 0, 0.023, 0.17, 0.32, 0.39], "the same if its residues can form solids": [0, 0.0092, 1.4, 1.1, 0.87, 0.74, 0.66], "Co from the precursor alone, if its residues can form solids, and its carbon graphite, with no barrier": [0, 0.0092, 1.4, 1.1, 0.87, 0.74, 0.66], "atoms a nm² in a cycle with longer doses of Co(CO)3(NO)": {"250 °C": {"times as long": [1, 10, 100], "Co": [11, 34], "Si": [21, 68, 400]}, "275 °C": {"times as long": [1, 10, 100], "Co": [12, 51, 220], "Si": [25, 100, 430]}, "300 °C": {"times as long": [1, 10, 100], "Co": [16, 66], "Si": [32, 130]}, "325 °C": {"times as long": [1, 10, 100], "Co": [20, 70, 160], "Si": [41, 140, 330]}}, "C left in broken ligands by its first dose": [0, 0, 0, 0, 0, 0, 0], "at_100_°C_where_the_cycles_give_no_growth": {"left_on_each_nm2": {"Si*": 15, "Co(CO)(NO)*": 4.1}}}, "RPBE": {"outcomes": {"50 to 175 °C": "no growth of CoSi, with solid Si3N4 favoured", "200 °C": "self-limited growth, off the film's composition, with solid SiO2 favoured", "225 to 600 °C": "self-limited growth, off the film's composition", "625 to 650 °C": "growth, off the film's composition; the deposit rises steeply with a longer dose of Co(CO)3(NO), to several layers"}, "°C": [100, 150, 250, 300, 350, 400], "Co in a cycle": [0.034, 0.045, 1.2, 2.6, 2.1, 2.0, 2.1], "Si in a cycle": [0.068, 0.09, 2.4, 5.2, 4.2, 4.0, 4.3], "Co from the precursor alone, with no sink for its carbon": [0.032, 0.041, 0.072, 0.13, 0.15, 0.16, 0.18], "the same if its residues can form solids": [0.032, 0.042, 0.087, 0.13, 0.15, 0.16, 0.18], "Co from the precursor alone, if its residues can form solids, and its carbon graphite, with no barrier": [0.032, 0.042, 0.087, 0.13, 0.15, 0.16, 0.18], "atoms a nm² in a cycle with longer doses of Co(CO)3(NO)": {"200 °C": {"times as long": [1, 10, 100], "Co": [1.2, 2.0], "Si": [2.4, 3.9, 18]}, "300 °C": {"times as long": [1, 10, 100], "Co": [2.1, 5.3, 20], "Si": [4.2, 11, 39]}, "325 °C": {"times as long": [1, 10, 100], "Co": [2.0, 5.5, 20], "Si": [4.0, 11, 41]}, "350 °C": {"times as long": [1, 10, 100], "Co": [2.0, 5.8, 22], "Si": [4.0, 12]}, "375 °C": {"times as long": [1, 10, 100], "Co": [2.1, 5.9, 22], "Si": [4.1, 12, 45]}, "400 °C": {"times as long": [1, 10, 100], "Co": [2.1, 6.1, 24], "Si": [4.3, 12, 48]}}, "earlier_cycles_that_did_grow_where_the_last_doesn't,_if_ten_or_more": {"150 °C": 10, "175 °C": 39}, "C left in broken ligands by its first dose": [0, 0, 0, 0, 0, 0, 0], "at_175_°C_where_the_cycles_give_no_growth": {"left_on_each_nm2": {"Si*": 13, "NO*": 3.9}, "most_limiting_step": "NO* → N* + O*, in the dose and purge of H2. Its barrier on the bare face is 1.24 eV. Made ten times faster both ways, it raises the growth a few cycles later from 0.15 to 0.51, the most of 28 tried that pile up no residue."}}, "rev-vdW-DF2, if every adsorbate crowds every other": {"50 to 75 °C": "no growth of CoSi, with solid Si3N4 favoured", "100 °C": "no growth of CoSi, with solid SiO2 favoured", "125 °C": "self-limited growth, off the film's composition, with solid Si3N4 favoured", "150 °C": "the equations couldn't be integrated", "175 °C": "self-limited growth, off the film's composition", "200 °C": "growth, off the film's composition; the deposit rises steeply with a longer dose of Co(CO)3(NO), to several layers", "225 °C": "growth, off the film's composition, with solid Si3N4 favoured; a dose converts or removes nearly all of the main solid within reach, so the amounts may depend on that assumed depth; the deposit rises steeply with a longer dose of Co(CO)3(NO), to several layers", "250 to 325 °C": "growth, off the film's composition; a dose converts or removes nearly all of the main solid within reach, so the amounts may depend on that assumed depth; the deposit rises steeply with a longer dose of Co(CO)3(NO), to several layers", "350 °C": "growth, off the film's composition; the deposit rises steeply with a longer dose of Co(CO)3(NO), to several layers", "375 to 600 °C": "no growth of CoSi", "625 to 650 °C": "no growth of CoSi; the precursor by itself deposits more if its residues can form CoN (which is unstable to its elements at 300 °C, and so stands for an impure film)"}}, "one_simulated_cycle": {"about": "Only the largest amounts are given.", "doses": [{"dose": "Co(CO)3(NO)", "gases_given_off_less_taken_up": {"CO(g)": 59, "Co(CO)3(NO)(g)": -20, "NO(g)": 15, "CO2(g)": 0.41}, "left_after_its_purge": {"N*": 4.8, "O*": 4.4, "CO*": 0.84, "Si*": 0.53}, "change_in_solids": {"CoSi(s)": 25, "CoSi2(s)": -5.0}}, {"dose": "SiH4", "gases_given_off_less_taken_up": {"H2(g)": 79, "SiH4(g)": -40, "CO2(g)": 0.15, "CO(g)": 0.006}, "left_after_its_purge": {"Si*": 15, "N*": 4.8, "O*": 4.2, "CO*": 0.69}, "change_in_solids": {"CoSi2(s)": 25, "CoSi(s)": -25}}, {"dose": "H2", "gases_given_off_less_taken_up": {"H2(g)": -11, "NH3(g)": 4.8, "H2O(g)": 4.2}, "left_after_its_purge": {"Si*": 15, "CO*": 0.68}, "change_in_solids": {}}]}, "simulated_window_up_to_400_°C": {"rev-vdW-DF2": "none", "r²SCAN+rVV10": "none", "optB88-vdW": "none", "RPBE": "none", "agreement": "No functional has one.", "rev-vdW-DF2, if every adsorbate crowds every other": "none", "self-limited growth, without the window's other conditions": {"rev-vdW-DF2": "125 to 150 °C", "r²SCAN+rVV10": "150 to 225 °C", "optB88-vdW": "125 to 250 and 350 to 400 °C", "RPBE": "200 to 400 °C"}}}